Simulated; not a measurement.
{"formula": "C12H30N2O7", "space_group": "R3", "property": "Bader charges", "method": {"name": "r²SCAN+rVV10, with Bader's analysis of the density", "program": "our DFT code", "known_error": "In our tests on over 100 crystals, our DFT code's and VASP's mean charges of an element differed by 0.01 e in the median, and by about 0.3 e at most, in perchlorates, where our DFT code's match a calculation with all the electrons."}, "notes": ["Sites are numbered by element in the order of the structure's list, and are given only where an element's atoms differ by 0.05 e or more.", "A Bader charge is not an oxidation state: in a salt it's usually smaller, and in an alloy it also counts how the atoms share the space.", "Our own script averages the atoms' charges, and gives any maximum of the density on a bond between two like atoms of a non-metal or metalloid to those atoms.", "The remaining notes are on the crystal's structure and ground state.", "In a crystal of molecules, the gap in r²SCAN+rVV10 was typically 35 to 45% narrower than by G₀W₀ in our tests."], "structure": {"cell": {"a": 11.722, "c": 9.448}, "sites": [["C", "9b", 0.0027, 0.1207, 0], ["C", "9b", 0.0532, 0.9136, 0.5681], ["C", "9b", 0.1365, 0.7024, 0.2133], ["C", "9b", 0.1752, 0.4318, 0.7634], ["H", "9b", 0.0237, 0.4776, 0.951], ["H", "9b", 0.0289, 0.7247, 0.5471], ["H", "9b", 0.052, 0.1978, 0.512], ["H", "9b", 0.074, 0.9347, 0.6805], ["H", "9b", 0.1046, 0.2017, 1.0009], ["H", "9b", 0.0854, 0.347, 0.7231], ["H", "9b", 0.1469, 0.0342, 0.8907], ["H", "9b", 0.1326, 0.0242, 0.2773], ["H", "9b", 0.1525, 0.747, 0.765], ["H", "9b", 0.1626, 0.749, 0.1087], ["O", "3a", 0, 0, 0.3682], ["O", "9b", 0.148, 0.4542, 0.904], ["O", "9b", 0.1771, 0.7963, 0.3238], ["N", "3a", 0, 0, 0.0454], ["N", "3a", 0, 0, 0.5156]], "relaxed_in": "r²SCAN+rVV10", "starting_structure": "a measured one from the Crystallography Open Database"}, "values": {"mean_charges_e": {"C": 0.41, "H": 0.16, "O": -1.15, "N": -0.8}, "charges_of_unlike_sites_e": {"C1": 0.34, "C2": 0.26, "C3": 0.54, "C4": 0.52, "H1": 0.63, "H2": 0.03, "H3": 0.07, "H4": 0.06, "H5": 0.02, "H6": 0.04, "H7": 0.01, "H8": 0.63, "H9": 0.0, "H10": 0.05, "O1": -0.78, "O2": -1.21, "O3": -1.2, "N1": -1.09, "N2": -0.51}, "mean_basin_volumes_Å3": {"C": 7.3, "H": 5.4, "O": 15.5, "N": 8.3}}, "ground_state": {"method": "r²SCAN+rVV10", "program": "our DFT code", "energy_above_hull_meV_per_atom": 198, "magnetic_order": "none"}, "notes_on_the_results": {"notes": ["The remaining notes are on the crystal's structure and ground state.", "Its volume ends 7% smaller than in the measured structure from which it began. The calculation leaves out thermal and zero-point expansion."]}, "run_times": {"this_property": ["Our DFT code, r²SCAN+rVV10 single point with Bader charges (51 atoms, 100 k-points): 18 s on 16 vCPUs (AMD EPYC)."]}}